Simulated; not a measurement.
{"material": "amorphous Ta₅₁Ba₂₅Si₁₇Zr₇ oxide", "family": "optical oxide films and glasses", "design": {"base": "Ta", "second": "Si", "second_percent": 17, "third": "Ba", "third_percent": 25, "fourth": "Zr", "fourth_percent": 7}, "nominal_atomic_percent": {"Ba": 8.32, "O": 66.72, "Si": 5.66, "Ta": 16.97, "Zr": 2.33}, "method": "One cell of this glass, which learned potentials quenched from the melt and DFT then relaxed. One cell's values scatter about the glass's. Springs kept the hot anions from pairing. So fast a quench leaves more disorder than a real glass has, and the composition may really crystallise or unmix. VASP then calculated the cells in r²SCAN+rVV10 at one k-point, without spin. A learned potential proposes how the ions follow a strain or a field, and directions in which it slides are pinned. That can leave one cell's modulus a fifth too high. The moduli are Voigt's averages, an upper bound. Neighbours are counted within 1.32 times the cation's usual distance to its three nearest anions, and their means are over the cations. The mean bond length averages each kind of bond's median. The formation energy is from the elements' crystals and molecules, with no correction. The electrons' responses are plain r²SCAN's. The spectrum is of independent electrons on a finer mesh, with the empty bands raised by HSE06's shift. Tauc's line is fitted where α is 30,000 to 200,000 per cm, and no gap is given where it ends well below the cells' lowest transitions. The index is at 633 nm, from ε∞ in a finite field, with that spectrum's dispersion.", "check_against_measurements": {"summary": "Against measurements on dense films and bulk glasses of oxides and oxynitrides, this method's mean error, and its root-mean-square error in a change, were: density 1% low and 5% (45 cases); Young's modulus 18% low and 21% (29 cases); index 1% high and 3% (34 cases); dielectric constant κ 3% low and 37% (76 cases); Tauc gap 13% low and 23% (31 cases, and 1 with no value). Over amorphous materials of all sorts, they were 1% high and 2% for 50 bond lengths, and 1% high and 13% for 53 coordination numbers. No formation energy or thermal conductivity was compared.", "properties": {"density": {"bar": "met", "least_change_taken_as_resolved": "12%"}, "Young's modulus": {"bar": "missed, with an error in a change of 21% (23% among films), against a bar of 11% and 64% for predicting no change", "least_change_taken_as_resolved": "26%"}, "refractive index": {"bar": "missed, with an error in a change of 4.1% among films, against a bar of 3.5% and 19% for predicting no change", "least_change_taken_as_resolved": "7%"}, "dielectric constant κ": {"bar": "missed, with an error in a change of 37% (45% among films), against a bar of 15% and 90% for predicting no change", "least_change_taken_as_resolved": "57%"}, "Tauc gap": {"bar": "missed, with an error in a change of 23%, against a bar of 9% and 39% for predicting no change", "least_change_taken_as_resolved": "26%"}, "mean bond length": {"bar": "missed, with an error in a change of 2.7% among films, against a bar of 2% and 22% for predicting no change", "least_change_taken_as_resolved": "4%"}, "mean coordination number": {"bar": "missed, with an error in a change of 13% (15% among films), against a bar of 10% and 69% for predicting no change", "least_change_taken_as_resolved": "17%"}}}, "atoms_in_the_cell": {"Ba": 8, "O": 69, "Si": 6, "Ta": 18, "Zr": 2}, "density_g_per_cm3": 6.176, "youngs_modulus_gpa": 64.341, "mean_coordination": 5.941, "mean_bond_length_angstrom": 2.219, "formation_energy_ev_per_atom": -3.126, "static_dielectric_constant": 15.737, "refractive_index": 1.899, "tauc_gap_ev": 4.829, "bulk_modulus_gpa": 59.979, "shear_modulus_gpa": 24.349, "electronic_dielectric_constant": 3.496, "hse06_gap_between_levels_at_gamma_ev": 4.698, "failures": [], "structure_from_the_learned_potential": {"cubic_cell_side_angstrom": 11.666, "positions_angstrom": {"Ba": [[7.51, 6.817, 3.966], [5.129, 3.751, 2.876], [3.029, 2.444, 7.45], [10.512, 4.56, 6.576], [4.488, 8.968, 0.308], [0.01, 0.449, 4.446], [4.515, 5.779, 6.499], [2.258, 1.562, 0.573]], "O": [[3.768, 4.528, 8.828], [5.063, 0.586, 8.112], [0.664, 5.414, 8.639], [5.424, 2.258, 10.009], [2.052, 7.165, 4.109], [0.517, 11.27, 1.514], [4.619, 6.395, 3.36], [6.547, 0.18, 3.179], [9.651, 5.607, 4.312], [0.898, 1.246, 9.486], [9.221, 7.612, 6.176], [9.092, 10.022, 11.09], [6.929, 10.072, 1.007], [0.112, 7.043, 10.506], [5.482, 10.541, 10.181], [6.337, 5.615, 9.85], [3.829, 8.844, 5.632], [11.45, 10.391, 10.293], [5.987, 10.848, 5.459], [9.464, 10.524, 6.046], [11.081, 8.941, 0.59], [9.335, 5.53, 8.868], [6.246, 7.747, 6.094], [0.869, 4.361, 11.365], [9.46, 4.716, 11.319], [1.028, 2.637, 5.698], [11.112, 7.984, 8.397], [3.122, 10.888, 1.651], [5.776, 1.605, 0.893], [1.744, 2.038, 3.101], [10.398, 4.168, 2.213], [6.805, 9.835, 7.908], [9.177, 7.46, 11.039], [9.109, 8.267, 2.149], [9.345, 11.349, 1.664], [10.892, 3.296, 9.487], [7.431, 0.389, 10.096], [9.948, 0.948, 9.021], [0.384, 4.86, 4.163], [3.795, 6.349, 0.649], [5.126, 1.755, 4.921], [11.446, 11.096, 7.525], [2.355, 8.265, 1.781], [7.883, 3.157, 8.936], [2.77, 11.167, 10.255], [6.964, 8.554, 10.476], [3.361, 3.92, 5.129], [7.44, 1.64, 5.21], [7.236, 3.564, 11.497], [2.064, 7.212, 6.98], [2.549, 11.439, 7.676], [7.788, 0.589, 7.527], [2.549, 4.667, 2.578], [6.616, 7.35, 1.271], [4.576, 3.832, 0.141], [11.55, 9.204, 3.038], [10.829, 1.248, 11.416], [2.007, 10.122, 4.232], [0.186, 8.849, 5.915], [1.625, 9.156, 8.924], [10.14, 1.754, 6.168], [6.398, 4.249, 5.097], [3.037, 6.957, 9.764], [11.19, 6.669, 2.289], [5.963, 2.812, 7.237], [9.226, 9.449, 8.711], [8.431, 2.056, 1.748], [4.322, 9.222, 8.071], [7.562, 4.743, 2.301]], "Si": [[6.308, 2.777, 5.668], [10.744, 8.225, 2.067], [5.772, 2.794, 11.476], [10.8, 5.381, 3.253], [11.05, 1.747, 9.857], [6.283, 0.567, 4.696]], "Ta": [[8.028, 4.758, 9.88], [5.515, 9.325, 6.525], [10.64, 11.081, 0.399], [10.434, 8.567, 10.21], [1.988, 8.43, 5.392], [4.118, 10.867, 8.96], [10.179, 8.9, 6.875], [9.645, 0.394, 7.212], [7.865, 8.425, 0.613], [8.741, 3.814, 1.345], [1.776, 3.517, 4.229], [11.327, 5.049, 10.295], [1.745, 9.919, 2.378], [1.472, 7.225, 8.812], [1.13, 11.003, 8.855], [7.472, 10.13, 9.626], [3.089, 6.434, 2.394], [6.696, 1.615, 8.693]], "Zr": [[4.332, 5.402, 10.407], [7.331, 0.332, 1.435]]}}, "structure_relaxed_by_dft": {"cubic_cell_side_angstrom": 11.604, "positions_angstrom": {"Ba": [[7.459, 6.935, 3.846], [5.209, 3.722, 3.164], [2.246, 2.754, 7.755], [10.285, 4.694, 6.355], [4.318, 9.154, 11.582], [0.077, 0.497, 4.59], [5.014, 5.206, 6.925], [2.181, 1.844, 0.665]], "O": [[3.688, 4.309, 9.075], [4.541, 1.178, 8.042], [0.654, 5.271, 8.505], [5.291, 2.201, 10.353], [2.1, 7.2, 3.964], [0.569, 11.263, 1.401], [4.739, 6.432, 3.184], [6.971, 0.08, 3.242], [9.691, 5.866, 4.1], [0.784, 1.156, 9.352], [9.062, 7.611, 6.059], [9.042, 9.93, 10.962], [6.808, 9.931, 1.148], [0.072, 6.926, 10.34], [5.627, 11.134, 9.497], [6.244, 5.477, 9.661], [3.756, 8.836, 5.689], [11.343, 10.344, 10.117], [6.011, 10.508, 5.405], [9.272, 10.512, 5.915], [11.054, 8.87, 0.406], [9.209, 5.295, 8.747], [6.062, 7.364, 6.102], [0.865, 4.225, 11.222], [9.444, 4.671, 11.264], [0.826, 2.852, 5.647], [10.944, 7.846, 8.227], [3.143, 10.997, 1.578], [5.808, 1.743, 1.274], [1.797, 2.083, 3.2], [10.466, 4.171, 2.185], [6.861, 9.449, 7.845], [8.972, 7.418, 10.731], [9.092, 8.158, 1.937], [9.344, 11.203, 1.623], [10.801, 3.21, 9.339], [7.474, 0.379, 10.677], [9.771, 0.83, 8.937], [0.467, 5.006, 4.098], [3.662, 6.49, 0.524], [5.501, 1.58, 4.936], [11.211, 11.083, 7.335], [2.476, 8.368, 1.717], [7.739, 2.875, 9.291], [2.733, 11.063, 10.02], [6.741, 8.863, 10.381], [3.375, 3.896, 5.266], [7.678, 1.129, 5.645], [7.124, 3.733, 0.049], [1.93, 7.066, 6.808], [2.347, 11.407, 7.399], [7.56, 0.25, 8.026], [2.645, 4.689, 2.605], [6.577, 7.119, 0.969], [4.511, 3.921, 0.409], [11.519, 9.198, 2.861], [10.706, 1.242, 11.313], [2.0, 10.14, 4.209], [0.139, 8.854, 5.795], [1.497, 9.056, 8.688], [10.012, 1.889, 6.305], [6.853, 3.917, 5.227], [3.038, 6.862, 9.52], [11.292, 6.662, 2.054], [6.289, 2.679, 7.374], [9.238, 9.5, 8.584], [8.537, 2.025, 1.706], [4.303, 9.3, 8.077], [7.629, 4.664, 2.516]], "Si": [[6.631, 2.467, 5.825], [10.736, 8.189, 1.895], [5.717, 2.878, 0.142], [10.86, 5.471, 3.115], [10.869, 1.663, 9.737], [6.516, 0.267, 4.729]], "Ta": [[7.937, 4.614, 9.878], [5.558, 9.043, 6.577], [10.619, 11.006, 0.346], [10.339, 8.472, 10.041], [1.993, 8.39, 5.329], [3.898, 11.063, 8.582], [10.07, 8.892, 6.731], [9.312, 0.44, 7.093], [7.73, 8.381, 0.49], [8.748, 3.806, 1.414], [1.823, 3.625, 4.249], [11.228, 4.942, 10.182], [1.807, 9.983, 2.345], [1.431, 7.1, 8.638], [0.945, 10.882, 8.648], [7.579, 10.3, 9.514], [3.145, 6.484, 2.352], [6.321, 1.462, 8.951]], "Zr": [[4.317, 5.398, 10.494], [7.383, 0.309, 1.295]]}}, "run_times": ["melt and quench on the learned potential PET-MAD-S 1.6 (with VASP's single points, to correct its pressure), 6 runs (96 to 103 atoms): 7,665 to 8,490 s each on 4 vCPUs (AMD EPYC).", "r²SCAN+rVV10 relaxation in VASP, 6 runs (96 to 103 atoms): 441 to 2,565 s each on 16 vCPUs (AMD EPYC).", "r²SCAN response to a field in VASP, 4 runs (96 to 103 atoms): 2,294 to 2,976 s each on 16 vCPUs (AMD EPYC).", "r²SCAN+rVV10 force constants in VASP, 4 runs (96 to 103 atoms): 744 to 1,213 s each on 16 vCPUs (AMD EPYC).", "r²SCAN+rVV10 elastic constants in VASP, 6 runs (96 to 103 atoms): 1,038 to 4,842 s each on 16 vCPUs (AMD EPYC, Intel Xeon).", "HSE06 levels in VASP, 4 runs (96 to 103 atoms): 330 to 444 s each on 16 vCPUs (AMD EPYC).", "r²SCAN optical spectrum in VASP, 4 runs (96 to 103 atoms): 500 to 1,255 s each on 16 vCPUs (AMD EPYC)."]}